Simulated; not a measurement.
{"formula": "Ta6O13(TeO3)2", "space_group": "P6_3/m", "property": "point defect", "of": {"defect": "interstitial Te"}, "method": {"name": "HSE06 supercell at one k-point, with the atoms held where r²SCAN+rVV10 left them after a search in PBEsol, and corrected for its size", "program": "VASP 6.6.1, with our DFT code for the band gap and the permittivities, and pydefect 0.10.1 for the correction"}, "notes": ["Charges from +4 to −2 were calculated, in a supercell of 162 atoms whose images lie 10.8 Å apart. There, at one mean-value k-point, away from Γ, VASP relaxed 23 defect structures with PBEsol, and then, with r²SCAN+rVV10, the best at each charge that the defect held. A relaxation stops, often at its first step in the second functional, once it is predicted to gain under 4 meV more in the first or 8 meV in the second, and that gain is counted. One that runs out of steps may have up to 50 meV left. The size correction (after Kumagai and Oba) uses a static permittivity of 25 to 31 by axis.", "The search stops at a charge of +4, though the defect has more electrons to lose. So a level may be missing where the Fermi level is low.", "Each charge's spin was chosen at a k-point that splits degenerate levels, and in PBEsol unless another came close there, so a higher one may be the true one. Only its likeliest places were calculated, so a lower one may have been missed. Only the nearest neighbours are listed, so longer bonds may be left out.", "The remaining notes are on the crystal's structure and ground state.", "In a wide-gap oxide of Ti, V, Nb, Ta, Mo or W, the gap in r²SCAN+rVV10 is typically 0 to 15% below the measured edge of absorption, by our tests."], "caution": "Some of these results are doubtful; see the notes after them.", "structure": {"cell": {"a": 6.228, "c": 20.575}, "sites": [["Ta", "12i", 0.0015, 0.3615, 0.1588], ["Te", "4f", "1/3", "2/3", 0.5123], ["O", "4f", "1/3", "2/3", 0.1384], ["O", "4f", "1/3", "2/3", 0.6672], ["O", "6h", 0.036, 0.415, 0.25], ["O", "12i", 0.0007, 0.7536, 0.1567], ["O", "12i", 0.057, 0.6324, 0.561]], "relaxed_in": "r²SCAN+rVV10", "starting_structure": "a guess, made by putting other elements into another crystal's structure, and relaxing or resizing it with learned potentials"}, "values": {"host_band_gap_eV": 4.33, "stable_charges": [4, 2, 0, -1, -2], "further_charges_may_be_stable": true, "transition_levels": [{"charges": "+4/+2", "above_valence_band_eV": 2.22, "below_conduction_band_eV": 2.11}, {"charges": "+2/0", "above_valence_band_eV": 2.83, "below_conduction_band_eV": 1.5}, {"charges": "0/-1", "above_valence_band_eV": 3.02, "below_conduction_band_eV": 1.32}, {"charges": "-1/-2", "above_valence_band_eV": 3.08, "below_conduction_band_eV": 1.25}]}, "ground_state": {"method": "r²SCAN+rVV10", "program": "our DFT code", "energy_above_hull_meV_per_atom": 0, "magnetic_order": "none"}, "notes_on_the_results": {"notes": ["VASP then ran HSE06 on seven of the defect's structures and on the perfect cell, with the atoms held. Those are the states that were stable in r²SCAN or might become so, and the hybrid hasn't tested any other charge. The valence-band top is the perfect cell's highest level, moved by r²SCAN's step from its k-point to the true top, and the gap of 4.3 eV is HSE06's by our DFT code. These values leave out spin–orbit coupling, which narrows the ground state's gap by 0.05 eV.", "As the Fermi level rises through the gap, the defect's charge goes from +4 to +2, then 0, then −1, then −2. (+4/+2) lies 2.22 eV above the valence-band top and 2.11 eV below the conduction-band bottom. It takes more than one electron at once (negative U), and there the charge +3 lies 0.26 eV higher. (+2/0) lies 2.83 eV above the valence-band top and 1.50 eV below the conduction-band bottom. It takes more than one electron at once (negative U), and there the charge +1 lies 0.29 eV higher. (0/−1) lies 3.02 eV above the valence-band top and 1.32 eV below the conduction-band bottom. (−1/−2) lies 3.08 eV above the valence-band top and 1.25 eV below the conduction-band bottom.", "Counting from the valence-band top, the study from r²SCAN+rVV10's energies, in the same gap, has (+4/+2) at 2.13 eV; (+2/−1) at 2.71 eV; (−1/−2) at 3.03 eV.", "At a charge of +4, it has 6 O at 2.03 to 2.31 Å. At a charge of +2, it has 3 O at 2.03 to 2.21 Å. At a charge of 0, it has 1 O at 2.10 Å. At a charge of −1, with one unpaired electron and 76% of the atoms' spin on one Te, it has 8 O at 2.83 to 3.45 Å and 2 Te at 3.01 to 3.13 Å. At a charge of −2, it has 2 Te at 2.85 to 2.94 Å, 7 O at 2.88 to 3.32 Å and 1 Ta at 3.13 Å, and one O atom has moved 0.9 Å away from it.", "At a charge of +4, HSE06 leaves a force of 0.9 eV/Å, net of any in the perfect cell, on an atom, so that state might gain up to some tenths of an eV by relaxing.", "The charge −1 is stable by only 0.03 eV, which is within this method's error, so it may not be stable at all. In such a compound of Ta, HSE06's gap may be too wide as well as too narrow, and the levels' depths err with it."], "on_the_method": {"known_error": "This sort of defect wasn't checked systematically, but donors' levels deeper than 0.1 eV were 0.3 eV from measured ones on average, and anion vacancies' 0.5 eV."}}, "run_times": {"this_property": ["Our DFT code, r²SCAN single point, 2 runs (54 atoms): 13 s (32 k-points) and 17 s (72 k-points) on 16 vCPUs.", "Our DFT code, r²SCAN single point with band energies, 4 runs (54 atoms): from 15 s (50 k-points, bands at 4 k-points) to 25 s (32 k-points, bands at 25 k-points) on 16 vCPUs (AMD EPYC), summing to 86 s.", "Our DFT code, HSE06 single point with band energies (54 atoms, 9 k-points, bands at 3 k-points): 2.7 min on 32 vCPUs (AMD EPYC).", "Our DFT code, r²SCAN DFPT Γ-point phonons, permittivity and Born charges with their ground state (54 atoms, 32 k-points, further k-points of its own for the field's response): 5.2 min on 16 vCPUs (AMD EPYC).", "pydefect, finite-size charge corrections, 31 runs: 2 to 5 s each on 4 vCPUs, summing to 94 s.", "Its runs, timed or not, include those on the perfect crystal, and the semilocal search for the defect's structures."]}}